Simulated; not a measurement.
{"formula": "SrMgSn", "space_group": "Pnma", "property": "shifts of the vibrations at Γ with pressure", "method": {"name": "harmonic modes at Γ, from force constants by perturbation theory in r²SCAN, in cells with 2% less and more volume, with the shape and atoms relaxed", "program": "The DFT code, with our own scripts for the modes and their slopes", "known_error": "In our only test on a metal, Sb, the slope was nearly twice the measured one, while in 14 insulators without moments, half of 62 measured slopes, all under 10 cm⁻¹ per GPa, were met within 0.4."}, "notes": ["A Grüneisen parameter is −d ln ν/d ln V, and a slope is that times the frequency over the bulk modulus, both at zero pressure and 0 K.", "In our tests, two codes' Grüneisen parameters differed by up to 0.15 for lines above 170 cm⁻¹, and mostly by up to 0.4 for those from 90 to 150, and none under 90 was compared. For a line near 90 cm⁻¹ that pressure softens fast, they were −5.9 and −4.4.", "In our tests on 20 non-magnetic metals in r²SCAN, 1.5 times the k-points along each axis changed the highest line's Grüneisen parameter by 3% or less in 18, and by 10 and 14% in the other two.", "The k-points can move a metal's low modes far: in our tests a denser mesh raised one by half in one metal, and made a large imaginary one real in another.", "The values leave out spin–orbit coupling."], "caution": "Some of these results are doubtful; see the notes after them.", "structure": {"cell": {"a": 8.209, "b": 4.888, "c": 8.856}, "sites": [["Sr", "4c", 0.0109, 0.25, 0.1895], ["Mg", "4c", 0.1474, 0.25, 0.5678], ["Sn", "4c", 0.2788, 0.25, 0.8931]], "relaxed_in": "r²SCAN", "starting_structure": "a measured one from the Crystallography Open Database"}, "values": {"highest_mode_slope_cm-1_per_GPa": 7.5, "highest_mode_gruneisen_parameter": 1.27, "least_gruneisen_parameter_of_modes_from_50_cm-1": 0.7, "modes": [{"frequency_cm-1": 62, "symmetry": "Ag", "allowed_in": "Raman", "gruneisen_parameter": 0.7, "slope_cm-1_per_GPa": 1.1, "kinetic_energy_and_motion": "Sn 66%, Sr 27%"}, {"frequency_cm-1": 80, "symmetry": "B1u", "allowed_in": "infrared", "gruneisen_parameter": 1.5, "slope_cm-1_per_GPa": 3.1, "kinetic_energy_and_motion": "Sn 74%, Sr 19%"}, {"frequency_cm-1": 83, "symmetry": "Ag", "allowed_in": "Raman", "gruneisen_parameter": 1.5, "slope_cm-1_per_GPa": 3.1, "kinetic_energy_and_motion": "Sr 61%, Sn 38%"}, {"frequency_cm-1": 83, "symmetry": "B3u", "allowed_in": "infrared", "gruneisen_parameter": 1.4, "slope_cm-1_per_GPa": 3.0, "kinetic_energy_and_motion": "Sr 85%"}, {"frequency_cm-1": 83, "symmetry": "B3g", "allowed_in": "Raman", "gruneisen_parameter": 1.2, "slope_cm-1_per_GPa": 2.6, "kinetic_energy_and_motion": "Sn 83%"}, {"frequency_cm-1": 84, "symmetry": "B1g", "allowed_in": "Raman", "gruneisen_parameter": 1.1, "slope_cm-1_per_GPa": 2.5, "kinetic_energy_and_motion": "Sn 65%, Sr 34%"}, {"frequency_cm-1": 85, "symmetry": "Au", "allowed_in": "neither Raman nor infrared", "gruneisen_parameter": 1.2, "slope_cm-1_per_GPa": 2.7, "kinetic_energy_and_motion": "Sn 73%, Sr 17%"}, {"frequency_cm-1": 92, "symmetry": "B2g", "allowed_in": "Raman", "gruneisen_parameter": 1.3, "slope_cm-1_per_GPa": 3.1, "kinetic_energy_and_motion": "Sn 55%, Sr 43%"}, {"frequency_cm-1": 93, "symmetry": "Au", "allowed_in": "neither Raman nor infrared", "gruneisen_parameter": 1.8, "slope_cm-1_per_GPa": 4.3, "kinetic_energy_and_motion": "Sr 82%, Sn 18%"}, {"frequency_cm-1": 98, "symmetry": "Ag", "allowed_in": "Raman", "gruneisen_parameter": 1.1, "slope_cm-1_per_GPa": 2.7, "kinetic_energy_and_motion": "Sn 60%, Sr 36%"}, {"frequency_cm-1": 100, "symmetry": "B1g", "allowed_in": "Raman", "gruneisen_parameter": 1.6, "slope_cm-1_per_GPa": 4.0, "kinetic_energy_and_motion": "Sr 61%, Sn 28%"}, {"frequency_cm-1": 101, "symmetry": "B3g", "allowed_in": "Raman", "gruneisen_parameter": 1.6, "slope_cm-1_per_GPa": 4.3, "kinetic_energy_and_motion": "Sr 92%"}, {"frequency_cm-1": 103, "symmetry": "B3u", "allowed_in": "infrared", "gruneisen_parameter": 1.8, "slope_cm-1_per_GPa": 4.8, "kinetic_energy_and_motion": "Sn 66%, Sr 32%"}, {"frequency_cm-1": 103, "symmetry": "B2g", "allowed_in": "Raman", "gruneisen_parameter": 1.1, "slope_cm-1_per_GPa": 2.8, "kinetic_energy_and_motion": "Sn 64%, Sr 29%"}, {"frequency_cm-1": 106, "symmetry": "B1u", "allowed_in": "infrared", "gruneisen_parameter": 1.6, "slope_cm-1_per_GPa": 4.4, "kinetic_energy_and_motion": "Sr 57%, Sn 40%"}, {"frequency_cm-1": 109, "symmetry": "Ag", "allowed_in": "Raman", "gruneisen_parameter": 1.2, "slope_cm-1_per_GPa": 3.3, "kinetic_energy_and_motion": "Sr 63%, Sn 26%"}, {"frequency_cm-1": 113, "symmetry": "B2g", "allowed_in": "Raman", "gruneisen_parameter": 1.8, "slope_cm-1_per_GPa": 5.2, "kinetic_energy_and_motion": "Sr 69%, Sn 31%"}, {"frequency_cm-1": 114, "symmetry": "B3u", "allowed_in": "infrared", "gruneisen_parameter": 1.6, "slope_cm-1_per_GPa": 4.8, "kinetic_energy_and_motion": "Sn 63%, Sr 36%"}, {"frequency_cm-1": 114, "symmetry": "B2u", "allowed_in": "infrared", "gruneisen_parameter": 1.8, "slope_cm-1_per_GPa": 5.3, "kinetic_energy_and_motion": "Sr 61%, Sn 38%"}, {"frequency_cm-1": 121, "symmetry": "B2g", "allowed_in": "Raman", "gruneisen_parameter": 1.2, "slope_cm-1_per_GPa": 3.8, "kinetic_energy_and_motion": "Sr 50%, Sn 47%"}, {"frequency_cm-1": 125, "symmetry": "B1u", "allowed_in": "infrared", "gruneisen_parameter": 1.5, "slope_cm-1_per_GPa": 4.9, "kinetic_energy_and_motion": "Sr 64%, Sn 27%"}, {"frequency_cm-1": 165, "symmetry": "B3u", "allowed_in": "infrared", "gruneisen_parameter": 1.9, "slope_cm-1_per_GPa": 8.2, "kinetic_energy_and_motion": "Mg 88%"}, {"frequency_cm-1": 179, "symmetry": "B2g", "allowed_in": "Raman", "gruneisen_parameter": 1.28, "slope_cm-1_per_GPa": 5.8, "kinetic_energy_and_motion": "Mg 94%"}, {"frequency_cm-1": 184, "symmetry": "Ag", "allowed_in": "Raman", "gruneisen_parameter": 1.51, "slope_cm-1_per_GPa": 7.1, "kinetic_energy_and_motion": "Mg 84%"}, {"frequency_cm-1": 192, "symmetry": "B1u", "allowed_in": "infrared", "gruneisen_parameter": 1.37, "slope_cm-1_per_GPa": 6.7, "kinetic_energy_and_motion": "Mg 81%, Sr 16%"}, {"frequency_cm-1": 210, "symmetry": "Au", "allowed_in": "neither Raman nor infrared", "gruneisen_parameter": 1.65, "slope_cm-1_per_GPa": 8.9, "kinetic_energy_and_motion": "Mg 90%"}, {"frequency_cm-1": 215, "symmetry": "Ag", "allowed_in": "Raman", "gruneisen_parameter": 1.68, "slope_cm-1_per_GPa": 9.2, "kinetic_energy_and_motion": "Mg 93%"}, {"frequency_cm-1": 217, "symmetry": "B1g", "allowed_in": "Raman", "gruneisen_parameter": 1.61, "slope_cm-1_per_GPa": 9.0, "kinetic_energy_and_motion": "Mg 88%"}, {"frequency_cm-1": 220, "symmetry": "B2u", "allowed_in": "infrared", "gruneisen_parameter": 1.45, "slope_cm-1_per_GPa": 8.2, "kinetic_energy_and_motion": "Mg 88%"}, {"frequency_cm-1": 223, "symmetry": "B3g", "allowed_in": "Raman", "gruneisen_parameter": 1.37, "slope_cm-1_per_GPa": 7.8, "kinetic_energy_and_motion": "Mg 91%"}, {"frequency_cm-1": 227, "symmetry": "B2g", "allowed_in": "Raman", "gruneisen_parameter": 1.47, "slope_cm-1_per_GPa": 8.5, "kinetic_energy_and_motion": "Mg 93%"}, {"frequency_cm-1": 229, "symmetry": "B3u", "allowed_in": "infrared", "gruneisen_parameter": 1.26, "slope_cm-1_per_GPa": 7.3, "kinetic_energy_and_motion": "Mg 93%"}, {"frequency_cm-1": 231, "symmetry": "B1u", "allowed_in": "infrared", "gruneisen_parameter": 1.27, "slope_cm-1_per_GPa": 7.5, "kinetic_energy_and_motion": "Mg 89%"}], "bulk_modulus_GPa": 39, "percent_change_of_axes_for_1_percent_of_volume": {"a": 0.32, "b": 0.22, "c": 0.45}}, "ground_state": {"method": "r²SCAN", "program": "dft", "energy_above_hull_meV_per_atom": 0, "magnetic_order": "none"}, "notes_on_the_results": {"notes": ["If it's really a metal, free electrons largely hide the infrared lines.", "A separate calculation of its harmonic spectrum, by frozen waves, found no imaginary mode at its own wavevectors.", "The remaining notes are on the crystal's structure and ground state.", "The ground state's bands, in r²SCAN, touch or overlap only slightly, and that functional can close a real gap."]}, "run_times": {"this_property": ["r²SCAN relaxation in a fixed cell, 6 runs (12 atoms, 108 k-points): from 10 s (3 steps) to 18 s (4 steps) on 16 vCPUs (AMD EPYC), summing to 75 s.", "r²SCAN DFPT Γ-point phonons with their ground state, 3 runs (12 atoms, 240 k-points): 13 to 16 min each on 16 vCPUs (AMD EPYC), summing to 44 min.", "Together these used 12 vCPU-hours."]}}